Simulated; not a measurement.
{"formula": "CoMn2N2", "space_group": "I4/mmm", "property": "altermagnetism and spin splitting", "method": {"name": "r²SCAN", "program": "dft", "known_error": "Its classing of a given order agreed with a second analysis for all 137 antiferromagnets in our tests, so it is as sure as the calculated order and structure."}, "notes": ["In the calculated order, spins are opposed in all of the Co–Mn pairs at 2.77 Å and in none of the Co–Co pairs at 2.94 Å. The real crystal's pattern can be another.", "The remaining notes are on the crystal's structure and ground state.", "r²SCAN can give a metal moments that are too large, or that the real one lacks, and can choose the wrong order.", "r²SCAN's large moments on Mn made several metals' volumes over 5% too large in our tests.", "r²SCAN puts the magnetic metals Cr, Fe and Co too low in energy beside many of their compounds, so this crystal's energy above the hull may be too high."], "caution": "The crystal's structure or ground state is in some doubt; see the notes after the results.", "structure": {"cell": {"a": 2.939, "c": 11.568}, "sites": [["Co", "2a", 0, 0, 0], ["Mn", "4e", 0, 0, 0.3413], ["N", "4e", 0, 0, 0.1574]], "relaxed_in": "r²SCAN", "starting_structure": "a calculated one from the Alexandria database"}, "values": {"is_altermagnet": false, "largest_spin_moment_within_a_sphere_μB": 3.37}, "ground_state": {"method": "r²SCAN", "program": "dft", "energy_above_hull_meV_per_atom": 77, "magnetic_order": "antiferromagnetic", "kind_of_order_is_decided_in_this_method": false}, "notes_on_the_results": {"notes": ["It isn't an altermagnet, since a translation takes one spin's atoms to the other's, which makes the two spins' bands the same at every k-point. None of the orders that were searched is one.", "The remaining notes are on the crystal's structure and ground state.", "Learned potentials relaxed some other structures of this formula and put them higher, and DFT didn't calculate them, so one may still be lower.", "The magnetic order is undecided, since the lowest states are too close to rank with confidence."]}}